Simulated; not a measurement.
{"reaction": "[TiO(H₂O)₅]²⁺ + NH₂OH ⇌ [Ti(NH₂O)(OH)(H₂O)₄]²⁺ + H₂O", "what": "Exchange of hydroxide, oxide or water for NH₂OH, to give Ti(IV) with 1 × hydroxylamine, at a net charge of +2", "ligand": {"name": "hydroxylamine", "as_a_neutral_molecule": "NH₂OH", "SMILES_without_its_movable_protons,_and_with_its_donors_numbered": "[NH2:1][O-:2]"}, "about": "An equilibrium in water at 25 °C and infinite dilution, of the sort that decides what wet etches, cleans and polishes dissolve and keep in solution. A complex here has one central atom, and is given in its lowest form found, with whatever number of bound waters that has. Ions and ligands are crossed to fill series, so many of these species would really precipitate, polymerise or react further, or form too slowly to be seen, and none of that is considered.", "series": ["Exchange of hydroxide, oxide or water for NH₂OH, to give M(IV) with 1 × hydroxylamine, at a net charge of +2", "Exchange of hydroxide, oxide or water for L, with a charge of 0, to give Ti(IV) with 1 × L, at a net charge of +2", "Exchange of hydroxide, oxide or water for NH₂OH, to give Ti(IV) with n × hydroxylamine, at a net charge of +2", "Exchange of hydroxide, oxide or water for NH₂OH, to give Ti(IV) with 1 × hydroxylamine, at a net charge of q"], "method": {"solvent": "There are two models of the water, both inside a continuum. The fuller one gives each solute 12 explicit outer waters, beyond any that are bound to its centre. The other has no outer waters. The continuum has no hydrogen bonds, and hydrates small or highly charged ions too weakly, so without outer waters a reaction that neutralises charge is often too favourable by many powers of ten.", "structures": "The learned potential OrbMol-v2, with a cheap continuum and corrections from DFT, searched the number of bound waters, the donors, the protons' places, the shape and the conformation. The lowest forms were then relaxed in B3LYP-D4 by PySCF, in C-PCM water with SMD's radii, with def2-SVP on H to F, def2-TZVP on heavier atoms (less the main groups' f functions), and diffuse functions on N, chalcogens and halogens. They were ranked by their free energy in ωB97M-V, the main method, less 8 kJ/mol for each bound water, which is our estimate of its gain from outer waters. The lowest was given outer waters, as were any close second and any likely form with one or two more bound waters, which may last only among outer ones. The lowest of those was then taken, by that method and the potential's vibrations, or by DFT's own where those were in doubt. It's used in every method. The model with no outer waters uses the form from which that cluster was begun, which needn't be its own lowest. Except under its clusters, a species is described below as it is with no outer waters.", "outer_waters": "The learned potential searched about 250 arrangements of the outer waters on that form, and B3LYP-D4 relaxed the whole of the likeliest cluster in which the solute keeps its protons and ligands. Its vibrations are from one-sided differences of DFT's forces, less the potential's estimate of their anharmonic error. A solute X has the chemical potential of X(H₂O)₁₂, less that of (H₂O)₁₂ at a twelfth of the liquid's concentration. One minimum so stands for the liquid's many arrangements. Bound waters may come off as it relaxes, which leaves more than 12 outer ones, and those further ones are subtracted at water's own chemical potential. The solute's conformation isn't searched again among the waters, so it may keep an inner hydrogen bond that they would really open. A free ligand, or an ion with only water's ligands, usually has the mean of two or three independent searches. Any CCSD(T) value with outer waters is ωB97M-V's, plus what CCSD(T) changes in the reaction without them, in which each proton is for this counted as H₃O⁺ less H₂O. There is none if a species has another form among the waters.", "free_energies": "All methods share the terms for nuclear motion: a rigid rotor with B3LYP-D4's unscaled harmonic vibrations, from differences of its forces, with Grimme's free-rotor entropy for modes under about 100 cm⁻¹. Small imaginary wavenumbers, which waters' nearly free turns often give, count as real. The terms include the spin's multiplicity and the symmetry number, which for a complex and its clusters is that of its donors on the nearest ideal polyhedron, halved if it's chiral and its ligand isn't. A linear complex has the whole molecule's, if that is larger. Other forms, conformers and orbital degeneracy aren't counted. Solutes are at 1 mol/L, and water is the pure liquid.", "stand_ins": "So it searched again, with a closed-shell element standing in for the centre, for the outer waters of [TiO(H₂O)₅]²⁺, and for the outer waters of [Ti(NH₂O)(OH)(H₂O)₄]²⁺. DFT relaxed both results with the real element, and the second was taken if it was clearly lower or a new form.", "energies": "Final energies are single points by PySCF, in the def2-TZVPD basis with density fitting, in SMD's continuum of water at 25 °C, with SMD18's radii for Br and I and at least 2 Å for each metal. Elements past Kr have def2's scalar-relativistic core potentials, and there is no other relativity, no spin–orbit coupling and no counterpoise correction. The second continuum is C-PCM, with 1.2 times the van der Waals radii (1.32 Å for H, and at least 2.4 Å for metals) and no surface tensions. The values in a vacuum are on the same structures. There most ions with two or more negative charges don't bind their last electrons, which only the basis holds in. CCSD(T) is a composite estimate of its basis limit in a vacuum, with ωB97M-V's solvation energy added: Hartree–Fock in quadruple zeta, MP2's correlation extrapolated from triple and quadruple zeta (both by PySCF), and Psi4's DLPNO-CCSD(T) less its local MP2 in triple zeta, with its normal cut-offs, but for a tight one on pairs and looser ones on triples. The bases are jun-cc-pV(n+d)Z for H, B to F and Al to Cl, cc-pwCVnZ for the d block, and aug-cc-pwCVnZ less its highest diffuse shell for the heavier p block, with core potentials from Cu on. The d block's outer cores and the heavier p block's d shells are correlated, and other cores are frozen. On 14 small reactions of ours, the local approximation was 0.014 eV (0.6% of their mean size) from canonical CCSD(T) on average, and at most 0.04 eV (3%), and bound every complex a little too weakly. ωB97M-V was repeated in def2-QZVPPD, as a check of the basis. Psi4 repeated ωB97M-V as a second code, with PCMSolver's IEF-PCM on the same spheres, in the median of five tilings. It began from PySCF's orbitals in a small basis, and took from PySCF SMD's surface tensions and any core potentials' integrals. The local approximation can err more for a metal's oxo ions than for other species. On seven such reactions it was within 0.04 eV of canonical CCSD(T) for four, and off by 1.0, 2.2 and 2.3 powers of ten for the rest, the last being for HMnO₄'s pKa with no outer waters, which it puts at −2.0 against the canonical −4.3 (about 50% off).", "water": "With outer waters, a water molecule's chemical potential is the step from (H₂O)₁₂ to (H₂O)₁₃, by the means of about 16 searches of each. Without them, it's that of one molecule in the continuum, at 55.34 mol/L.", "properties": "Charges, spins and Wiberg's bond orders are of ωB97M-V's orbitals in SMD, in intrinsic atomic orbitals that are built on the free atoms' Hartree–Fock orbitals. The frontier levels are that calculation's too, where the lowest empty one is often a diffuse state, and the dipole is about the centre of mass.", "tests": "Of 464 species that were searched again with twice the starts, 13 came out over 14 kJ/mol lower with outer waters, which is 2.5 powers of ten in a constant, and 13 as much higher. The largest fall was 25 kJ/mol. Of 925 searches of outer waters on ions that had several, 1 ended over 25 kJ/mol above their middle one, or the lower of two. Such a stray is left out, but wouldn't be noticed in a complex with a ligand, which nearly always has only one. In 189 reactions with no outer waters, ωB97M-V/def2-QZVPPD was 2.9 kJ/mol from the main method on average (4.2% of their free energies' mean size). In 189 reactions with no outer waters, ωB97M-V by Psi4 was 0.9 kJ/mol from the main method on average (1.3% of their free energies' mean size).", "runs": "The runs below include those on rival forms, whose warnings needn't apply to the forms that are used."}, "doubts": ["Some of these results are doubtful; see the notes after them."], "results": [{"model": "with 12 outer waters", "equation": "[TiO(H₂O)₅]²⁺ + NH₂OH ⇌ [Ti(NH₂O)(OH)(H₂O)₄]²⁺ + H₂O", "known_error": "We found too few measured constants of this sort to check it. As a rough guide, this is the check of our binding constants. Against 553 binding constants that were measured, or follow from measured constants, ωB97M-V's values with 12 outer waters were 2.5 powers of ten off on average (50% of their mean size), with a mean error of +1.8.", "scatter": "Independent searches of one solute's outer waters scatter by about 6 kJ/mol, which here is a standard deviation of about 1.4 in the value.", "log₁₀ K of exchange": {"ωB97M-V": 6.4, "PBE0-D3(BJ)": 6.7, "r²SCAN-D4": 8.6}}, {"model": "with no outer waters", "equation": "[TiO(H₂O)₅]²⁺ + NH₂OH ⇌ [Ti(NH₂O)(OH)(H₂O)₄]²⁺ + H₂O", "known_error": "We found too few measured constants of this sort to check it. As a rough guide, this is the check of our binding constants. Against 553 binding constants that were measured, or follow from measured constants, ωB97M-V's values with no outer waters were 9.3 powers of ten off on average (185% of their mean size), with a mean error of +9.3.", "log₁₀ K of exchange": {"ωB97M-V": 7.9, "PBE0-D3(BJ)": 9.7, "r²SCAN-D4": 11.6, "LC-ωPBE-D3(BJ)": 7.9}, "in_another_continuum": {"ωB97M-V in C-PCM": 10.1}, "repeats": {"ωB97M-V": 7.91, "ωB97M-V/def2-QZVPPD": 7.49, "ωB97M-V by Psi4": 7.71}}], "free_energy's_parts_kJ_per_mol": {"ωB97M-V energy in a vacuum": -85.1, "ωB97M-V SMD solvation": 18.8, "B3LYP-D4 nuclear motion, with spin and symmetry": 21.2, "total with no outer waters": -45.2, "ωB97M-V change to the model with outer waters": 8.6, "total with 12 outer waters": -36.6}, "species": [{"species": "[TiO(H₂O)₅]²⁺", "spin": "singlet", "coordination_number": 6, "shape": "octahedral", "opposite_each_other": ["H₂O and H₂O", "H₂O and H₂O", "H₂O and O"], "bonds_to_the_centre": [{"donor": "O", "B3LYP-D4_lengths_Å": [1.616], "ωB97M-V_bond_orders": [2.12]}, {"donor": "H₂O", "B3LYP-D4_lengths_Å": [2.069, 2.074, 2.078, 2.078, 2.309], "ωB97M-V_bond_orders": [0.4, 0.4, 0.39, 0.39, 0.18]}], "ωB97M-V_charges_e": {"Ti": 1.46, "H₂O, on average": 0.22, "O": -0.54}, "most_positive_proton": {"on": "O", "ωB97M-V_charge_e": 0.457, "B3LYP-D4_bond_length_Å": 0.972}, "ωB97M-V_levels_eV": {"highest filled": -12.238, "lowest empty": -0.121}, "ωB97M-V_dipole_D": 10.23, "ωB97M-V_SMD_solvation_energy_kJ_per_mol": -983.9, "CCSD_T1_diagnostic": 0.0226, "B3LYP-D4_zero_point_energy_kJ_per_mol": 331.2, "symmetry_number": 4, "searched": {"relaxations by the learned potential": 264, "constitutions ranked by DFT": 16, "forms that DFT began to relax": 6}, "other_forms": [{"form": "[Ti(OH)₂(H₂O)₄]²⁺", "spin": "singlet", "shape": "octahedral", "donors": {"H₂O": 4, "OH": 2}, "free_energy_above_it_with_no_outer_waters_kJ_per_mol": {"ωB97M-V": 10.5, "PBE0-D3(BJ)": 5.5, "r²SCAN-D4": -2.2, "LC-ωPBE-D3(BJ)": 15.5}}, {"form": "[TiO(H₂O)₆]²⁺", "spin": "singlet", "shape": "pentagonal bipyramidal", "donors": {"O": 1, "H₂O": 6}, "free_energy_above_it_with_no_outer_waters_kJ_per_mol": {"ωB97M-V": 32.3, "PBE0-D3(BJ)": 35.7, "r²SCAN-D4": 27.1, "LC-ωPBE-D3(BJ)": 39.4}}], "forms_compared_with_outer_waters": {"about": "Each is from its own search, and as DFT left it. Their free energies are by ωB97M-V and the learned potential's vibrations, and are unsure by about 10 kJ/mol. ", "forms": [{"form": "[TiO(H₂O)₅]²⁺", "spin": "singlet", "shape": "octahedral", "donors": {"H₂O": 5, "O": 1}, "free_energy_kJ_per_mol": 0}, {"form": "[Ti(OH)₂(H₂O)₄]²⁺", "spin": "singlet", "shape": "octahedral", "donors": {"H₂O": 4, "OH": 2}, "free_energy_kJ_per_mol": 2}, {"form": "[TiO(H₂O)₆]²⁺", "spin": "singlet", "shape": "pentagonal bipyramidal", "donors": {"H₂O": 6, "O": 1}, "free_energy_kJ_per_mol": 41}]}, "its_clusters_with_outer_waters": [{"hydrogen_bonds_given_to_the_outer_waters": 9, "hydrogen_bonds_taken_from_them": 2, "ωB97M-V_charge_on_them_e": 0.73, "B3LYP-D4_bonds_to_the_centre_Å": {"O": [1.625], "H₂O": [2.032, 2.038, 2.077, 2.08, 2.508]}, "ωB97M-V_chemical_potential_less_that_with_no_outer_waters_kJ_per_mol": -43.9}, {"hydrogen_bonds_given_to_the_outer_waters": 10, "hydrogen_bonds_taken_from_them": 2, "ωB97M-V_charge_on_them_e": 0.79, "B3LYP-D4_bonds_to_the_centre_Å": {"O": [1.629], "H₂O": [2.034, 2.04, 2.065, 2.065, 2.54]}, "ωB97M-V_chemical_potential_less_that_with_no_outer_waters_kJ_per_mol": -38.7}]}, {"species": "NH₂OH", "spin": "singlet", "the_ligands'_movable_protons_are_on": {"O on N": 1}, "most_positive_proton": {"on": "O", "ωB97M-V_charge_e": 0.421, "B3LYP-D4_bond_length_Å": 0.969}, "ωB97M-V_most_negative_donor's_charge_e": -0.55, "ωB97M-V_levels_eV": {"highest filled": -10.035, "lowest empty": 1.509}, "ωB97M-V_dipole_D": 0.78, "ωB97M-V_SMD_solvation_energy_kJ_per_mol": -21.9, "CCSD_T1_diagnostic": 0.0104, "B3LYP-D4_zero_point_energy_kJ_per_mol": 104.1, "symmetry_number": 1, "searched": {"relaxations by the learned potential": 132, "constitutions ranked by DFT": 2, "forms that DFT began to relax": 3}, "its_clusters_with_outer_waters": [{"hydrogen_bonds_given_to_the_outer_waters": 2, "hydrogen_bonds_taken_from_them": 2, "ωB97M-V_charge_on_them_e": -0.06, "ωB97M-V_chemical_potential_less_that_with_no_outer_waters_kJ_per_mol": 6.5}, {"hydrogen_bonds_given_to_the_outer_waters": 2, "hydrogen_bonds_taken_from_them": 2, "ωB97M-V_charge_on_them_e": -0.05, "ωB97M-V_chemical_potential_less_that_with_no_outer_waters_kJ_per_mol": 9.8}, {"hydrogen_bonds_given_to_the_outer_waters": 1, "hydrogen_bonds_taken_from_them": 2, "ωB97M-V_charge_on_them_e": -0.06, "ωB97M-V_chemical_potential_less_that_with_no_outer_waters_kJ_per_mol": 15.2}]}, {"species": "[Ti(NH₂O)(OH)(H₂O)₄]²⁺", "spin": "singlet", "coordination_number": 7, "shape": "distorted pentagonal bipyramidal", "opposite_each_other": ["H₂O and H₂O", "H₂O and O on N of NH₂O", "H₂O and OH", "H₂O and amine N of NH₂O"], "bonds_to_the_centre": [{"donor": "O on N of NH₂O", "B3LYP-D4_lengths_Å": [1.884], "ωB97M-V_bond_orders": [0.84]}, {"donor": "amine N of NH₂O", "B3LYP-D4_lengths_Å": [2.054], "ωB97M-V_bond_orders": [0.53]}, {"donor": "OH", "B3LYP-D4_lengths_Å": [1.787], "ωB97M-V_bond_orders": [1.16]}, {"donor": "H₂O", "B3LYP-D4_lengths_Å": [2.099, 2.113, 2.135, 2.158], "ωB97M-V_bond_orders": [0.38, 0.37, 0.32, 0.32]}], "ωB97M-V_charges_e": {"Ti": 1.46, "NH₂O": -0.05, "H₂O, on average": 0.21, "OH": -0.26}, "most_positive_proton": {"on": "O", "ωB97M-V_charge_e": 0.448, "B3LYP-D4_bond_length_Å": 0.972}, "ωB97M-V_levels_eV": {"highest filled": -11.267, "lowest empty": -0.116}, "ωB97M-V_dipole_D": 11.62, "ωB97M-V_SMD_solvation_energy_kJ_per_mol": -956.2, "CCSD_T1_diagnostic": 0.0227, "B3LYP-D4_zero_point_energy_kJ_per_mol": 381.0, "symmetry_number": 0.5, "searched": {"relaxations by the learned potential": 528, "constitutions ranked by DFT": 88, "forms that DFT began to relax": 11}, "B3LYP-D4_harmonic_wavenumbers_cm⁻¹": "107 127 135 150 166 181 200 210 216 219 224 234 249 264 291 306 319 333 349 386 396 416 423 438 520 598 629 642 666 679 692 742 991 1130 1254 1581 1581 1584 1589 1592 3420 3533 3728 3729 3732 3736 3772 3806 3808 3813 3813", "B3LYP-D4_atoms_Å": "Ti 0.000 0.000 0.000; N -1.001 -0.023 1.793; O 0.072 0.831 1.689; H -0.849 -0.770 2.482; H -1.892 0.469 1.923; O 1.796 1.081 -0.108; O -1.283 -1.612 -0.470; O 1.191 -1.629 0.697; O 0.739 -0.638 -1.925; O -1.052 1.155 -0.867; H 2.473 0.864 -0.771; H 2.259 1.347 0.705; H -1.057 -2.114 -1.272; H -1.571 -2.255 0.199; H 2.130 -1.479 0.899; H 1.122 -2.514 0.301; H 1.569 -1.144 -1.957; H 0.800 0.039 -2.620; H -1.563 1.043 -1.687", "its_clusters_with_outer_waters": [{"hydrogen_bonds_given_to_the_outer_waters": 9, "hydrogen_bonds_taken_from_them": 2, "ωB97M-V_charge_on_them_e": 0.66, "B3LYP-D4_bonds_to_the_centre_Å": {"O on N of NH₂O": [1.905], "amine N of NH₂O": [2.064], "OH": [1.764], "H₂O": [2.072, 2.123, 2.187, 2.189]}, "ωB97M-V_chemical_potential_less_that_with_no_outer_waters_kJ_per_mol": -31.3}], "the_first_cluster's_B3LYP-D4_atoms_Å": "Ti 0.000 0.000 0.000; N -0.744 0.288 1.904; O 0.337 1.065 1.543; H -0.535 -0.333 2.708; H -1.596 0.844 2.040; O 1.740 0.999 -0.517; O -1.389 -1.604 0.065; O 1.409 -1.537 0.658; O 0.474 -1.027 -1.874; O -1.108 1.047 -0.888; H 2.105 1.124 -1.431; H 2.459 1.131 0.162; H -1.346 -2.217 -0.684; H -1.429 -2.168 0.888; H 2.168 -1.590 0.021; H 1.086 -2.478 0.707; H 1.437 -1.288 -1.870; H 0.355 -0.509 -2.712; H -1.482 1.203 -1.807; O 3.561 1.273 1.418; H 3.334 0.556 2.054; H 4.471 1.086 1.142; O 3.004 -1.822 -1.479; H 3.079 -2.760 -1.782; H 3.720 -1.313 -1.918; O 4.874 -0.270 -2.833; H 5.649 0.056 -2.347; H 5.231 -0.656 -3.650; O 2.638 -0.858 3.015; H 2.233 -1.189 2.179; H 3.340 -1.492 3.228; O 2.734 1.428 -2.980; H 3.556 0.881 -3.020; H 3.015 2.345 -3.121; O -1.911 1.515 -3.345; H -1.101 1.160 -3.783; H -2.638 0.951 -3.650; O 0.119 -3.863 -2.090; H 0.100 -2.889 -2.200; H -0.634 -4.210 -2.591; O 0.674 -4.136 0.580; H 1.398 -4.768 0.703; H 0.422 -4.179 -0.374; O 2.829 -4.441 -2.255; H 3.136 -4.635 -3.153; H 1.850 -4.371 -2.326; O 0.033 -1.491 4.084; H 0.976 -1.384 3.840; H -0.311 -2.214 3.517; O -1.231 -3.179 2.217; H -0.584 -3.757 1.747; H -1.976 -3.748 2.465; O 0.479 0.448 -4.139; H 1.336 0.868 -3.876; H 0.648 -0.022 -4.970"}], "notes_on_the_results": {"doubts": ["[Ti(NH₂O)(OH)(H₂O)₄]²⁺: Psi4's energy in water changes by 0.07 eV on another tiling of its cavity."]}, "run_times": ["a search by a learned potential (OrbMol-v2, with a cheap continuum), with single points by B3LYP-D4 in C-PCM water in PySCF, 4 runs (3 to 22 atoms): 18 to 350 s each on 8 vCPUs (AMD EPYC, Intel Xeon).", "relaxation of the likeliest forms by B3LYP-D4 in C-PCM water, in PySCF, 4 runs (17 to 22 atoms): 159 to 470 s each on 8 vCPUs (AMD EPYC, Intel Xeon).", "a search by a learned potential (OrbMol-v2, with a cheap continuum), with single points and forces by B3LYP-D4 in C-PCM water in PySCF, 3 runs (20 to 25 atoms): 174 to 837 s each on 8 vCPUs (AMD EPYC, Intel Xeon).", "relaxation of the likeliest forms by B3LYP-D4 in C-PCM water, in PySCF, 2 runs (3 to 5 atoms): 17 to 33 s each on 4 vCPUs (AMD EPYC).", "vibrations by B3LYP-D4 in C-PCM water, in PySCF, 2 runs (3 to 5 atoms): 5 to 11 s each on 4 vCPUs (AMD EPYC).", "def2-TZVPD single points in PySCF, in four functionals in SMD water, and in ωB97M-V also in C-PCM and a vacuum, 13 runs (3 to 22 atoms): 11 to 933 s each on 4 vCPUs (AMD EPYC, Intel Xeon).", "vibrations by B3LYP-D4 in C-PCM water, in PySCF, 5 runs (17 to 20 atoms): 204 to 401 s each on 16 vCPUs (AMD EPYC).", "a search for forms with more bound waters by a learned potential (OrbMol-v2, with a cheap continuum), with single points by B3LYP-D4 in C-PCM water in PySCF (20 atoms): 55 s on 8 vCPUs (AMD EPYC).", "a search of outer waters by a learned potential (OrbMol-v2, with a cheap continuum), 10 runs (41 to 56 atoms): 557 to 1,646 s each on 32 vCPUs (AMD EPYC, Intel Xeon).", "relaxation with outer waters by B3LYP-D4 in C-PCM water, in PySCF, 17 runs (41 to 56 atoms): 406 to 1,693 s each on 16 vCPUs (AMD EPYC, Intel Xeon).", "a search of outer waters by a learned potential (OrbMol-v2, with a cheap continuum), with a closed-shell stand-in for the centre, 7 runs (53 to 56 atoms): 1,383 to 2,131 s each on 32 vCPUs (AMD EPYC).", "def2-TZVPD single points in PySCF, in three functionals in SMD water, 7 runs (53 to 56 atoms): 1,061 to 1,744 s each on 16 vCPUs (AMD EPYC, Intel Xeon).", "vibrations with outer waters by B3LYP-D4 in C-PCM water, in PySCF, 9 runs (41 to 55 atoms): 809 to 3,269 s each on 32 vCPUs (AMD EPYC, Intel Xeon).", "def2-TZVPD single points in PySCF, in three functionals in SMD water, 3 runs (41 atoms): 702 to 901 s each on 8 vCPUs (AMD EPYC, Intel Xeon).", "ωB97M-V/def2-QZVPPD single point in SMD water, in PySCF, 2 runs (17 to 19 atoms): 229 to 352 s each on 8 vCPUs (AMD EPYC).", "ωB97M-V/def2-QZVPPD single point in SMD water, in PySCF, 2 runs (3 to 5 atoms): 8 to 13 s each on 4 vCPUs (AMD EPYC, Intel Xeon)."]}